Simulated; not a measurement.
{"formula": "Cu6Zn3As4S12", "space_group": "P1", "property": "band gap", "method": {"name": "HSE06, without phonons or spin–orbit coupling, but for the values that name the coupling", "program": "dft", "known_error": "In our tests on 80 compounds of Cu or Ag, HSE06 missed the measured gap by 0.35 eV on average, and was usually too narrow."}, "values": {"band_gap_eV": 1.73, "gap_type": "direct", "valence_top_at": "Γ", "conduction_bottom_at": "Γ", "least_direct_gap_eV": 1.73, "band_gap_with_spin_orbit_eV": 1.72}, "structure": {"cell": {"a": 8.295, "b": 8.347, "c": 8.374, "alpha": 107.46, "beta": 107.5, "gamma": 107.16}, "sites": [["Cu", "1a", 0, 0, 0], ["Cu", "1a", 0.0607, 0.225, 0.7], ["Cu", "1a", 0.2096, 0.6874, 0.0855], ["Cu", "1a", 0.4625, 0.3826, 0.1748], ["Cu", "1a", 0.5934, 0.8353, 0.5433], ["Cu", "1a", 0.7562, 0.3193, 0.9484], ["Zn", "1a", 0.3696, 0.143, 0.4818], ["Zn", "1a", 0.5282, 0.6239, 0.8555], ["Zn", "1a", 0.6988, 0.0908, 0.2427], ["As", "1a", 0.1387, 0.4848, 0.3967], ["As", "1a", 0.2726, 0.9098, 0.7607], ["As", "1a", 0.8616, 0.5461, 0.6314], ["As", "1a", 0.9197, 0.7654, 0.3372], ["S", "1a", 0.1121, 0.9012, 0.2211], ["S", "1a", 0.2184, 0.144, 0.9175], ["S", "1a", 0.272, 0.368, 0.6027], ["S", "1a", 0.3478, 0.5846, 0.2901], ["S", "1a", 0.4267, 0.8399, 0.9966], ["S", "1a", 0.5186, 0.0576, 0.7051], ["S", "1a", 0.5898, 0.2905, 0.3907], ["S", "1a", 0.6632, 0.5335, 0.0785], ["S", "1a", 0.7468, 0.7473, 0.7576], ["S", "1a", 0.8085, 0.975, 0.4501], ["S", "1a", 0.9129, 0.218, 0.142], ["S", "1a", 0.9605, 0.4345, 0.8363]], "relaxed_in": "r²SCAN", "starting_structure": "a calculated one from the Materials Project"}, "ground_state": {"method": "r²SCAN", "program": "dft", "energy_above_hull_meV_per_atom": 34, "band_gap_eV": 0.99, "magnetic_order": "none"}, "notes_on_the_results": {"notes": ["The gap with spin–orbit coupling is HSE06's, less the 0.01 eV that the coupling takes from the gap in r²SCAN on this structure."]}, "run_times": {"this_property": ["HSE06 single point with band energies (25 atoms, 36 k-points, bands at 9 k-points): 87 s on 32 vCPUs (AMD EPYC).", "r²SCAN+SOC single point with band energies (25 atoms, 48 k-points, with a search for the band edges over many further k-points): 3.5 min on 16 vCPUs (AMD EPYC).", "Together these used 1.7 vCPU-hours.", "Of these, the runs added for a study of the band edges with spin–orbit coupling (methods run: r²SCAN+SOC) used 56 vCPU-minutes.", "A calculation may also rest on runs that weren't added for it."]}}